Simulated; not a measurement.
{"formula": "LiYF4", "space_group": "I4_1/a", "property": "sound speeds, the Debye temperature, and rough estimates of the thermal conductivity", "method": {"name": "Christoffel's equation for sound, starting from the crystal as relaxed in r²SCAN", "program": "dft", "run_in": "r²SCAN", "by_quantity": ["Debye temperature, longitudinal speed of sound, transverse speed of sound: r²SCAN, from the elastic constants"], "in_general": "The elastic constants, from strained cells in the ground state's own method, give the speeds and the Debye temperature. Cahill's model gives the conductivity of a glass, and Slack's formula a rough one for the crystal, with no scattering calculated and the anharmonicity guessed from Poisson's ratio. In our test on 51 measured crystals, with r²SCAN's elastic constants, Slack's was typically off by a factor of 2.6, either way. The ground state's own program gives the stresses. Our own scripts fit the elastic constants to them, and apply the published formulas."}, "values": {"longitudinal_sound_speed_of_a_polycrystal_in_km/s": 5.75, "shear_sound_speed_of_a_polycrystal_in_km/s": 2.9, "Debye_mean_of_the_sound_speeds_in_km/s": 3.22, "highest_sound_speed_in_any_direction_in_km/s": 6.54, "lowest_sound_speed_in_any_direction_in_km/s": 1.92, "acoustic_impedance_of_a_polycrystal_in_MRayl": 23.0, "Debye_temperature_from_the_elastic_constants_in_K": 420, "least_lattice_thermal_conductivity_at_300_K_by_Cahill's_model_in_W/(m_K)": 1.06, "lattice_thermal_conductivity_at_300_K_by_Slack's_formula_in_W/(m_K)": 2.4}, "structure": {"origin_choice": 2, "cell": {"a": 5.158, "c": 10.728}, "sites": [["Li", "4a", 0, 0.25, 0.125], ["Y", "4b", 0, 0.25, 0.625], ["F", "16f", 0.1636, 0.0306, 0.7941]], "relaxed_in": "r²SCAN", "starting_structure": "a measured one from the Crystallography Open Database"}, "notes_on_the_results": {"notes": ["Sound, from the elastic constants by the DFT code's r²SCAN: in a polycrystal 5.75 km/s lengthwise and 2.90 in shear, from a bulk modulus of 87.4 GPa, a shear modulus of 33.6 GPa and a density of 4.00 g/cm³. Its acoustic impedance is 23.0 MRayl.", "The three waves' speeds in km/s are 5.65, 3.19 and 2.33 along a; 6.54, 3.19 and 3.19 along c. Over all directions they range from 1.92 to 6.54.", "Debye temperature: 420 K, from a mean speed of 3.22 km/s, which is over the single crystal's directions and weights the slowest waves most.", "Cahill's model gives 1.06 W/(m K) at 300 K for the conductivity that its lattice would have as a glass, which is roughly the least that it could have.", "Slack's formula gives 2.4 W/(m K) at 300 K, for 12 atoms in the primitive cell and a Grüneisen parameter of 1.97, which is only guessed from Poisson's ratio, 0.33. No scattering of phonons was calculated."]}, "run_times": {"this_calculation": ["r²SCAN relaxation in a fixed cell for the elastic constants, 4 runs (12 atoms, 128 k-points): from 12 s (5 steps) to 32 s (6 steps) on 16 vCPUs (AMD EPYC), summing to 80 s.", "r²SCAN relaxation in a fixed cell for the elastic constants (12 atoms, 128 k-points, 1 step): 8 s on 4 vCPUs (AMD EPYC).", "Together these used 22 vCPU-minutes."]}}